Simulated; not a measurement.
{"title": "The residual resistivity of CuAl2 (θ phase) with Ni on sites of Cu, 6.2 for each 100 of all its sites, which is 19% of its Cu sites", "composition, at.%": {"Cu": 27.1, "Al": 66.7, "Ni": 6.2}, "the perfect crystal": "CuAl2 (θ phase), I4/mcm (140)", "series": ["The residual resistivity of CuAl2 (θ phase) with Ni on sites of Cu", "The residual resistivity of CuAl2 (θ phase) with defects, about 6 for each 100 of all the crystal's sites", "The residual resistivity of aluminides with Ni on sites of the other element, about 6 for each 100 of all the crystal's sites"], "method": "The Kubo–Greenwood formula, summed by our own script on the levels and velocities of plane-wave PAW DFT in VASP 6.6.1, in r²SCAN, PBEsol and LDA, all on structures that PBEsol relaxed at 400 eV on 2×2×2 k-points. Each method has one self-consistent run on each cell, on 8 other inequivalent k-points, at 400 eV, with a Gaussian smearing of 0.1 eV and the PBE PAW datasets Al, Ni and Cu. These cells have no spin, since PBEsol, begun with parallel moments, had kept none over 0.15 μB by the end of its relaxation, though its iterations can lose weak ones. A periodic cell conducts perfectly by itself, so each one's conductivity, as a mean over directions, was summed with an added scattering rate η of 0.1 to 0.5 eV (a Lorentzian's half width), and fitted to 1/(ρ + aη) + cη. The result is the cells' mean ρ, and the extrapolation is our own. The atoms are at rest, so it leaves out phonons, as well as grain boundaries, surfaces, spin–orbit coupling and localisation beyond the cell.", "structures found by": "Three supercells of different shapes each had 70 Cu and 140 Al sites. In each, 13 random Cu atoms were replaced by Ni. Each cell was shaken and relaxed on the learned potential PET-MAD, and PBEsol then relaxed its atoms and its cell. The disorder is frozen in, and wasn't annealed. We didn't calculate whether the crystal would hold so much, or would hold it in this form, so a real film may instead have other defects, clusters or a second phase.", "our tests": "We compared about 680 of our results with about 3 defects for each 100 sites, in PBEsol, with the dilute limit by another method and program, which they needn't match exactly. In hosts with ample carriers, about 530 defects with no spin gave a median of 0.99 times that limit, with four fifths between 0.78 and 1.22 times, and all between 0.3 and 2.5. Another 70 weak scatterers, whose limit is under 5 µΩ·cm, gave 0.8 to 2.3 times, and 34 that were run with spin 0.2 to 1.9. In semimetals and other hosts with few carriers, 46 gave 0.1 to 3.3 times. That leaves out the cases that we call unresolved and ten whose guests lay in another place, and no larger amount was compared. The functionals share these errors, so their spread is no bound on them.", "lab check": "This method narrowly passed its lab check on crystals. r²SCAN (or PBEsol, for three with moments) was off by a factor of 1.32 on average, where our limit for passing is 1.35, against the measured residual resistivities of 21 crystals with 2 to 26% of vacancies or solutes. It gave 0.6 to 1.3 times the measured value, but 3.5 times for one nitride whose perfect crystal is unstable. It put in the right order all ten pairs that differ only in amount, and whose measured values differ by over 20%. None had interstitials or exchanged atoms, and none was of NiAl, TiN, Ru, Mo, Rh or Ir.", "doubts": ["The perfect crystal should give zero, but gives 0.77 µΩ·cm in r²SCAN, 0.72 µΩ·cm in PBEsol and 0.66 µΩ·cm in LDA, as the fit can take low transitions between a crystal's own bands for scattering. This value may be too high by about as much.", "Some of these results are doubtful; see the notes after them."], "the methods' range, as % of their mean": 10, "each element's rough share of the states at the Fermi level within the atoms' spheres, in r²SCAN, %": {"Cu": 40, "Al": 40, "Ni": 20}, "the first cell": {"vectors, Å": [[-11.956, -5.953, 4.741], [-6.007, 11.925, -4.791], [-3.036, -8.981, -12.031]], "atoms, Å": [["Al", -17.05, -2.07, -9.67], ["Al", -16.01, -6.9, -7.26], ["Al", -16.01, -5.06, -9.7], ["Al", -17.06, -3.99, -7.24], ["Al", -14.01, 0.91, -12.02], ["Al", -12.91, -4.03, -9.66], ["Al", -12.95, -2.02, -12.01], ["Al", -14.01, -0.95, -9.67], ["Al", -5.05, -8.01, -9.7], ["Al", -9.99, -1.0, -12.02], ["Al", -10.01, 0.93, -14.5], ["Al", -11.04, 1.98, -11.96], ["Al", -14.0, -5.06, -7.28], ["Al", -13.0, -9.89, -4.86], ["Al", -12.95, -7.98, -7.3], ["Al", -14.07, -6.97, -4.83], ["Al", -11.07, -2.02, -9.65], ["Al", -10.0, -6.92, -7.28], ["Al", -10.05, -5.09, -9.64], ["Al", -11.06, -3.99, -7.26], ["Al", -8.06, 0.93, -11.95], ["Al", -6.95, -4.01, -9.66], ["Al", -7.01, -2.04, -12.02], ["Al", -8.02, -0.97, -9.64], ["Al", -8.04, -5.05, -7.24], ["Al", -12.93, 1.98, -9.67], ["Al", -6.97, -8.03, -7.26], ["Al", -7.99, -6.91, -4.82], ["Al", -5.06, -2.04, -9.62], ["Al", -9.96, 4.92, -11.99], ["Al", -4.0, -5.02, -9.65], ["Al", -5.02, -3.94, -7.27], ["Al", -11.03, -8.03, -4.84], ["Al", -15.95, -0.97, -7.28], ["Al", -15.96, 0.92, -9.67], ["Al", -17.03, 2.02, -7.28], ["Al", -14.04, 0.93, -7.24], ["Al", -12.96, -3.94, -4.84], ["Al", -12.95, -2.06, -7.25], ["Al", -14.03, -0.96, -4.85], ["Al", -11.03, 3.92, -9.61], ["Al", -9.95, -0.98, -7.23], ["Al", -9.98, 0.93, -9.67], ["Al", -11.03, 2.02, -7.22], ["Al", -2.11, -5.02, -7.26], ["Al", -6.99, 1.99, -9.66], ["Al", -7.03, 3.87, -12.0], ["Al", -8.08, 4.94, -9.65], ["Al", -11.03, -2.06, -4.84], ["Al", -9.94, -6.92, -2.46], ["Al", -9.95, -5.04, -4.83], ["Al", -11.04, -3.94, -2.44], ["Al", -8.05, 0.93, -7.2], ["Al", -6.93, -3.99, -4.81], ["Al", -6.97, -2.07, -7.22], ["Al", -8.04, -0.97, -4.83], ["Al", -17.03, -2.05, -4.89], ["Al", -3.96, -1.02, -7.24], ["Al", -15.98, -5.05, -4.9], ["Al", -5.07, 2.02, -7.21], ["Al", -5.05, -2.05, -4.81], ["Al", -9.99, 5.02, -7.24], ["Al", -3.99, -5.06, -4.8], ["Al", -5.06, -3.99, -2.45], ["Al", -14.04, -5.02, -2.45], ["Al", -18.94, 2.02, -4.88], ["Al", -12.99, -8.05, -2.5], ["Al", -2.07, -0.97, -4.81], ["Al", -17.03, 3.92, -4.86], ["Al", -15.97, -0.92, -2.45], ["Al", -15.94, 0.94, -4.88], ["Al", -17.04, 1.99, -2.45], ["Al", -7.98, -5.05, -2.46], ["Al", -12.94, 2.03, -4.84], ["Al", -12.92, 3.95, -7.26], ["Al", -14.03, 5.01, -4.83], ["Al", -14.02, 0.95, -2.44], ["Al", -12.93, -3.92, -0.07], ["Al", -12.94, -2.03, -2.45], ["Al", -14.02, -0.92, -0.06], ["Al", -11.02, 3.92, -4.82], ["Al", -9.93, -0.95, -2.43], ["Al", -9.93, 0.94, -4.83], ["Al", -11.02, 2.05, -2.45], ["Al", -8.01, 6.88, -7.19], ["Al", -6.93, 2.03, -4.82], ["Al", -6.94, 3.97, -7.18], ["Al", -8.0, 5.04, -4.85], ["Al", -11.02, -2.01, -0.04], ["Al", -15.94, 5.02, -2.46], ["Al", -9.94, -5.02, -0.05], ["Al", -11.03, -3.92, 2.35], ["Al", -8.02, 0.95, -2.43], ["Al", -6.94, -3.93, -0.02], ["Al", -6.94, -2.04, -2.42], ["Al", -8.03, -0.95, -0.03], ["Al", -5.07, 3.98, -4.84], ["Al", -3.95, -0.96, -2.41], ["Al", -3.96, 0.95, -4.81], ["Al", -5.05, 2.03, -2.4], ["Al", -2.05, 0.96, -2.42], ["Al", -6.98, 7.98, -4.81], ["Al", -0.97, -2.04, -2.42], ["Al", -2.04, -0.97, 0.03], ["Al", -14.02, 6.91, -2.41], ["Al", -12.98, 2.08, -0.02], ["Al", -12.94, 3.94, -2.42], ["Al", -17.08, -3.98, -12.04], ["Al", -4.99, -2.05, 0.01], ["Al", -9.93, 5.03, -2.42], ["Al", -9.93, 6.95, -4.77], ["Al", -10.98, 8.02, -2.43], ["Al", -14.01, -5.06, -12.04], ["Al", -12.96, -9.91, -9.67], ["Al", -9.91, 1.0, -0.02], ["Al", -13.97, -6.88, -9.67], ["Al", -8.0, 6.95, -2.39], ["Al", -6.96, 2.06, 0.0], ["Al", -6.92, 3.99, -2.38], ["Al", -11.04, -3.97, -12.05], ["Al", -17.01, 3.96, -0.01], ["Al", -4.0, 5.05, -2.36], ["Al", -15.95, 0.99, -0.06], ["Al", -8.07, -1.0, -14.41], ["Al", -11.09, -7.95, -9.65], ["Al", -15.96, -0.96, -12.05], ["Al", -9.97, -11.01, -9.66], ["Al", -11.05, -9.91, -7.27], ["Al", -8.04, -5.02, -12.03], ["Al", -6.95, -9.96, -9.68], ["Al", -3.93, 1.0, 0.02], ["Al", -8.02, -6.91, -9.67], ["Al", -17.07, -7.97, -9.72], ["Al", -4.01, -6.95, -11.99], ["Al", -12.92, -2.0, 2.33], ["Al", -5.11, -3.99, -12.02], ["Al", -14.05, -10.99, -7.29], ["Al", -18.99, -3.98, -9.74], ["Al", -19.01, -2.08, -12.05], ["Al", -20.07, -1.02, -9.7], ["Ni", -6.03, -0.05, -10.81], ["Ni", -12.0, -0.03, -10.84], ["Ni", -15.0, -8.97, -3.69], ["Ni", -12.01, -5.99, -8.43], ["Ni", -9.03, 2.95, -10.82], ["Ni", -5.98, -6.0, -3.64], ["Ni", -6.0, 5.99, -6.0], ["Ni", -8.98, 8.93, -3.6], ["Ni", -18.03, -6.0, -10.88], ["Ni", -12.0, -5.98, -10.88], ["Ni", -9.03, -2.99, -13.22], ["Ni", -6.02, -5.98, -10.84], ["Ni", -9.05, 2.95, -15.62], ["Cu", -18.03, -5.96, -8.48], ["Cu", -15.0, -3.02, -10.85], ["Cu", -15.0, -3.02, -8.47], ["Cu", -11.99, -0.01, -13.24], ["Cu", -14.99, -8.95, -6.11], ["Cu", -12.01, -6.0, -6.03], ["Cu", -9.02, -3.03, -10.82], ["Cu", -9.01, -3.02, -8.45], ["Cu", -9.0, -8.94, -6.06], ["Cu", -14.98, 2.95, -8.46], ["Cu", -5.99, -6.02, -8.43], ["Cu", -5.99, -5.98, -6.06], ["Cu", -18.02, -0.05, -8.47], ["Cu", -18.0, -0.01, -6.09], ["Cu", -14.98, -3.01, -6.07], ["Cu", -15.0, -2.99, -3.67], ["Cu", -11.99, -0.02, -8.43], ["Cu", -11.99, -0.02, -6.04], ["Cu", -8.99, 2.94, -8.41], ["Cu", -12.0, -5.98, -3.65], ["Cu", -11.99, -5.99, -1.26], ["Cu", -9.0, -3.03, -6.04], ["Cu", -8.98, -3.0, -3.64], ["Cu", -6.02, -0.01, -8.41], ["Cu", -5.99, -0.03, -6.02], ["Cu", -11.98, 5.96, -6.0], ["Cu", -3.03, -3.02, -6.0], ["Cu", -3.0, -3.01, -3.61], ["Cu", -6.03, 5.94, -8.44], ["Cu", -14.98, 2.98, -6.06], ["Cu", -14.99, 2.97, -3.65], ["Cu", -14.98, -2.97, -1.26], ["Cu", -3.02, 3.01, -3.61], ["Cu", -11.98, 0.0, -3.64], ["Cu", -11.96, 0.03, -1.23], ["Cu", -8.99, 2.99, -6.03], ["Cu", -8.96, 3.0, -3.63], ["Cu", -11.98, -5.96, 1.14], ["Cu", -11.98, -5.96, 3.54], ["Cu", -8.98, -3.0, -1.24], ["Cu", -8.98, -2.98, 1.16], ["Cu", -5.99, 0.0, -3.61], ["Cu", -5.97, 0.0, -1.2], ["Cu", -9.01, 8.94, -6.02], ["Cu", -15.0, 3.01, -1.26], ["Cu", -11.98, 5.96, -3.61], ["Cu", -11.96, 5.98, -1.21], ["Cu", -11.97, 0.04, 1.16], ["Cu", -15.03, -8.93, -8.49], ["Cu", -8.97, 2.99, -1.25], ["Cu", -6.0, 5.97, -3.6], ["Cu", -12.02, -11.97, -8.46], ["Cu", -12.01, -11.94, -6.07], ["Cu", -9.03, -8.96, -10.84], ["Cu", -9.0, -8.97, -8.46], ["Cu", -2.99, 2.98, -1.22], ["Cu", -9.05, 2.9, -13.23]]}, "notes_on_the_results": {"doubts": ["In r²SCAN, PBEsol and LDA a higher range of η moves the value by over 20%."]}, "run_times": ["relaxations with the learned potential PET-MAD, and not DFT, 4 runs (210 atoms): 21 to 43 s each on 4 vCPUs (AMD EPYC, Intel Xeon).", "PBEsol test for moments, in VASP, 3 runs (210 atoms): 1,118 to 1,770 s each on 32 vCPUs (AMD EPYC).", "PBEsol relaxation, in VASP, 4 runs (210 atoms): 405 to 1,457 s each on 32 vCPUs (AMD EPYC, Intel Xeon).", "r²SCAN single point with optical matrix elements, in VASP, 6 runs (210 atoms): 1,344 to 3,239 s each on 32 vCPUs (AMD EPYC, Intel Xeon).", "PBEsol single point with optical matrix elements, in VASP, 6 runs (210 atoms): 1,406 to 2,168 s each on 32 vCPUs (AMD EPYC, Intel Xeon).", "LDA single point with optical matrix elements, in VASP, 6 runs (210 atoms): 1,351 to 2,656 s each on 32 vCPUs (AMD EPYC)."]}